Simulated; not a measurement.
{"formula": "CH4LiN3", "space_group": "P2_1/c", "property": "electric field gradients and quadrupole couplings", "method": {"name": "r²SCAN+rVV10", "program": "dft", "known_error": "In our tests on 74 crystals, 83 quadrupole couplings of various elements lay typically 10% from the measured ones, and within 25% four times in five, though small ones can be far off."}, "notes": ["The gradients are for atoms at rest. Vzz is the tensor's principal value of largest size. A coupling is the size of eQVzz/h, for the isotope's tabulated quadrupole moment Q (Stone, IAEA, INDC(NDS)-0833, 2021). A site's number counts its element's sites in the structure's order.", "Our tests had no ²H, and no ¹⁴N in a molecule. Where water or a CH₃, NH₃ or NH₄ group turns, a measured coupling is an average, and can be far smaller.", "The remaining notes are on the crystal's structure and ground state.", "The gap in r²SCAN+rVV10 is typically 20 to 30% too narrow, by our tests."], "values": {"sites": {"Li": {"Vzz_1e21_V_per_m2": 0.07, "asymmetry": 0.63, "isotope": "7Li", "quadrupole_coupling_size_MHz": 0.068, "highest_NQR_line_MHz": 0.036}, "C": {"Vzz_1e21_V_per_m2": 3.2, "asymmetry": 0.7}, "N1": {"Vzz_1e21_V_per_m2": 5.81, "asymmetry": 0.06, "Vzz_axis": "at 37° to the line to its nearest atom, an H", "isotope": "14N", "quadrupole_coupling_size_MHz": 2.87, "highest_NQR_line_MHz": 2.2}, "N2": {"Vzz_1e21_V_per_m2": -7.49, "asymmetry": 0.35, "Vzz_axis": "at 75° to the line to its nearest atom, an H", "isotope": "14N", "quadrupole_coupling_size_MHz": 3.7, "highest_NQR_line_MHz": 3.1}, "N3": {"Vzz_1e21_V_per_m2": 6.0, "asymmetry": 0.06, "Vzz_axis": "at 35° to the line to its nearest atom, an H", "isotope": "14N", "quadrupole_coupling_size_MHz": 2.96, "highest_NQR_line_MHz": 2.27}, "H1": {"Vzz_1e21_V_per_m2": 3.59, "asymmetry": 0.09, "isotope": "2H", "quadrupole_coupling_size_MHz": 0.248, "highest_NQR_line_MHz": 0.192}, "H2": {"Vzz_1e21_V_per_m2": 2.78, "asymmetry": 0.18, "isotope": "2H", "quadrupole_coupling_size_MHz": 0.192, "highest_NQR_line_MHz": 0.153}, "H3": {"Vzz_1e21_V_per_m2": 3.68, "asymmetry": 0.1, "isotope": "2H", "quadrupole_coupling_size_MHz": 0.255, "highest_NQR_line_MHz": 0.197}, "H4": {"Vzz_1e21_V_per_m2": 3.28, "asymmetry": 0.16, "isotope": "2H", "quadrupole_coupling_size_MHz": 0.227, "highest_NQR_line_MHz": 0.179}}}, "structure": {"cell": {"a": 7.145, "b": 4.473, "c": 8.98, "beta": 102.9}, "sites": [["Li", "4e", 0.1498, 0.1202, 0.4806], ["C", "4e", 0.2502, 0.6297, 0.699], ["N", "4e", 0.1184, 0.6593, 0.1554], ["N", "4e", 0.3136, 0.0131, 0.0803], ["N", "4e", 0.3194, 0.5487, 0.8437], ["H", "4e", 0.0889, 0.565, 0.251], ["H", "4e", 0.3163, 0.631, 0.4912], ["H", "4e", 0.4244, 0.1075, 0.3493], ["H", "4e", 0.4389, 0.1284, 0.1151]], "relaxed_in": "r²SCAN+rVV10", "starting_structure": "a measured one from the Crystallography Open Database"}, "ground_state": {"method": "r²SCAN+rVV10", "program": "dft", "energy_above_hull_meV_per_atom": 10, "magnetic_order": "none"}, "notes_on_the_results": {"notes": ["By Löwdin's projections, N1's p orbital along the axis of Vzz holds 1.19 electrons, and the two across it 1.57 each on average; N2's p orbital along the axis of Vzz holds 1.72 electrons, and the two across it 1.28 each on average; N3's p orbital along the axis of Vzz holds 1.18 electrons, and the two across it 1.56 each on average. These counts move charge from anions to cations, so they compare only between sites with like neighbours, and to about 0.03 electron. In our tests such counts followed large changes of a gradient, but not always those of about 10%."]}, "run_times": {"this_property": ["r²SCAN+rVV10 single point with electric field gradients (36 atoms, 144 k-points): 12 s on 16 vCPUs (AMD EPYC).", "r²SCAN+rVV10 single point (36 atoms, 144 k-points): 15 s on 16 vCPUs (AMD EPYC).", "Together these used 7.2 vCPU-minutes."]}}